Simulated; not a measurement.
{"formula": "CuGe2SiAs4", "space_group": "Fmm2", "property": "orbital make-up of the electronic states", "method": {"name": "r²SCAN, with Löwdin's projections of the states", "program": "our DFT code", "known_error": "In our tests on 61 crystals, our DFT code and VASP agreed within 0.05 eV on a centre and 1 point on a share nine times in ten, but another choice of orbitals often changes a share by 10 to 60% of itself, and typically moves a centre by 0.1 eV, or by 0.3 for an early metal's d and 0.7 for a metal's p."}, "notes": ["Our DFT code projects the states on free atoms' orbitals, made orthogonal by Löwdin's method, and our own script averages over energy, so counts and shares are approximate.", "A shell's centre is the mean energy of the middle 80% of its filled states, over all its element's atoms, and its marks are the means around their 10% and 90% points. Its count includes its share of the bonds, so a formally empty shell has one too.", "Densities of states are of both spins, and are converged to about 5%, except beside narrow peaks and in dips. Those at the Fermi level are averaged over about 0.1 eV, so beside a steep edge they take in its tail.", "The rest of the states lies in shells that aren't named, such as most elements' outer s, or in no orbital, as between the atoms. Most metals' empty p shells aren't projected on, so their neighbours' counts and shares take in part of that weight."], "structure": {"cell": {"a": 7.872, "b": 8.383, "c": 10.699}, "sites": [["Cu", "4a", 0, 0, 0], ["Ge", "8b", 0.25, 0.25, 0.2466], ["Si", "4a", 0, 0, 0.5006], ["As", "8c", 0, 0.2501, 0.8896], ["As", "8d", 0.2488, 0, 0.1225]], "relaxed_in": "r²SCAN", "starting_structure": "a calculated one from the Alexandria database"}, "values": {"filled_shells": {"Cu 3d": {"electrons_per_atom": 9.7, "centre_eV": -3.44, "lower_mark_eV": -4.5, "upper_mark_eV": -2.1}, "Ge 4s": {"electrons_per_atom": 1.5, "centre_eV": -9.74, "lower_mark_eV": -13.9, "upper_mark_eV": -3.6}, "Ge 4p": {"electrons_per_atom": 2.4, "centre_eV": null, "lower_mark_eV": null, "upper_mark_eV": -2.1}, "Si 3p": {"electrons_per_atom": 2.4, "centre_eV": null, "lower_mark_eV": null, "upper_mark_eV": -2.7}, "As 4s": {"electrons_per_atom": 1.6, "centre_eV": -12.18, "lower_mark_eV": -14.1, "upper_mark_eV": -5.6}, "As 4p": {"electrons_per_atom": 3.6, "centre_eV": -4.55, "lower_mark_eV": -8.5, "upper_mark_eV": -1.8}}, "states_at_the_fermi_level_per_eV_per_atom": 0.24, "mean_states_per_eV_per_atom_in_ranges_from_the_fermi_level": {"−1.5 to 0 eV": 0.14, "−0.3 to 0 eV": 0.2, "0 to 0.3 eV": 0.28, "0 to 1.5 eV": 0.46}, "shares_at_the_fermi_level_percent": {"As 4p": 40, "Ge 4p": 20, "Ge 4s": 18, "As 4s": 9, "Si 3p": 4, "Cu 3d": 3, "the rest": 6}, "states_at_the_fermi_level_per_eV_per_atom_of_its_element": {"Cu 3d": 0.062, "Ge 4s": 0.17, "Ge 4p": 0.19, "Si 3p": 0.07, "As 4s": 0.043, "As 4p": 0.19}}, "ground_state": {"method": "r²SCAN", "program": "our DFT code", "energy_above_hull_meV_per_atom": 73, "magnetic_order": "none"}, "notes_on_the_results": {"notes": ["Part of Ge 4p lies far down, among the s bands, which pull its lower mark down to −12.5 eV, and can pull its centre too, which comes out at −5.36 eV, so neither is given as a value.", "Part of Si 3p lies far down, among the s bands, which pull its lower mark down to −12.8 eV, and can pull its centre too, which comes out at −6.03 eV, so neither is given as a value.", "Energies are from the Fermi level, and states are counted down to −12 eV, or −17 for Ge 4s, Ge 4p, Si 3p, As 4s and As 4p. A shell may have gaps between its marks, so its centre is a mean and needn't be a level. Weight in a distant band can pull a mark far out, and the centre too.", "Within 1.5 eV of the Fermi level the density of states, per eV and atom and averaged over about 0.1 eV, is highest (0.60) at +0.85 eV. Within 1.5 eV of the Fermi level it is lowest (0.035) at −0.90 eV."]}, "run_times": {"this_property": ["Our DFT code, r²SCAN single point with density of states (8 atoms, 7×7×7 k-mesh, 13×13×13 k-mesh for the density of states): 37 s on 16 vCPUs (AMD EPYC)."]}}